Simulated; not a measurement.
{"formula": "Mg5In2", "space_group": "Ibam", "property": "pair of antisites", "of": {"defect": "In and Mg on each other's sites", "charge": 0}, "method": {"name": "r²SCAN supercell, relaxed in a fixed cell", "program": "dft", "known_error": "It wasn't checked against measurement; in our tests larger cells changed it by up to 0.52 eV, and may change it by more where the two atoms aren't neighbours or leave their sites."}, "notes": ["Two nearby atoms of unlike elements, from among In and Mg, were exchanged in a supercell of 56 atoms that repeats every 9.6 Å, and all atoms were relaxed in the fixed cell.", "An element's sites are numbered in the order in which the structure lists them."], "structure": {"cell": {"a": 7.311, "b": 14.091, "c": 6.216}, "sites": [["Mg", "4a", 0, 0, 0.25], ["Mg", "8g", 0, 0.2327, 0.25], ["Mg", "8j", 0.1642, 0.4115, 0], ["In", "8j", 0.2326, 0.622, 0]], "relaxed_in": "r²SCAN", "starting_structure": "a calculated one from the Materials Project"}, "values": {"energy_to_exchange_two_nearby_atoms_eV": 0.8}, "ground_state": {"method": "r²SCAN", "program": "dft", "energy_above_hull_meV_per_atom": 0, "magnetic_order": "none"}, "notes_on_the_results": {"notes": ["The cheapest pair is In–Mg3 (2.94 Å), whose exchange takes 0.80 eV.", "The mean distance to the atoms that were nearest to each site goes from 3.04 to 3.07 Å with Mg on In's site (9 Mg and 1 In, which end at 2.90 to 3.23 Å) and from 3.13 to 3.13 Å with In on Mg3's site (5 Mg and 3 In, which end at 2.90 to 3.22 Å).", "A learned potential (PET-OMat) gave DFT its first guesses, and found no other low minimum by pushing the atoms around this pair, leaving aside any in which it goes back. Also relaxed: In–Mg3 (3.01 Å), 0.01 eV higher; In–Mg3 (3.18 Å), 0.05 eV higher; In–Mg2 (2.94 Å), 0.05 eV higher; In–Mg2 (3.08 Å), 0.09 eV higher; In–Mg1 (3.03 Å), 0.20 eV higher. Part of that comparison is only on the relaxation's coarser k-points."]}, "run_times": {"this_property": ["The learned potential PET-OMat, relaxations of a supercell with an antisite pair (56 atoms, 6 defect positions): 36 s on 16 vCPUs (AMD EPYC).", "r²SCAN relaxation in a fixed cell, 7 runs (56 atoms, 16 k-points, 4 steps): 40 to 57 s each on 16 vCPUs, summing to 5.4 min.", "r²SCAN single point, 6 runs: from 12 s (14 atoms, 432 k-points) to 2.6 min (56 atoms, 108 k-points) on 16 vCPUs (AMD EPYC), summing to 11 min.", "r²SCAN single point (14 atoms, 64 k-points): 10 s on 4 vCPUs (AMD EPYC).", "Together these used 4.4 vCPU-hours.", "Its runs, timed or not, include those on the perfect crystal."]}}